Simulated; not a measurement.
{"formula": "AgScTe2O8", "space_group": "Cmmm", "property": "phonon spectrum", "method": {"name": "harmonic phonons by finite displacements in r²SCAN", "program": "The DFT code for the forces and phonopy 4.13 for the interpolation, with our own scripts for the force constants and sums", "known_error": "In our tests on crystals that r²SCAN makes metals without moments, the entropy at 298 K was typically 2% from the measured one and at worst 13% too low (13 crystals), the highest optical frequency at Γ, without any longitudinal shift, typically 4% and at worst 14% (14), and the zone's boundary wasn't tested."}, "notes": ["The force constants are from frozen waves at 6 distinct wavevectors, on a superlattice that is at least 9 Å across.", "The electrons are smeared by 0.15 eV, which weakens any anomaly that comes from the Fermi surface.", "The sums over the modes are given whether or not the crystal survives to each temperature, and leave out anharmonicity, thermal expansion and the electrons' part.", "The k-points can move a metal's low modes far: in our tests a denser mesh raised one by half in one metal, and made a large imaginary one real in another.", "An instability that the Fermi surface causes between the calculated wavevectors could be missed, as could a weak one to a uniform strain.", "The Debye temperature is that of a Debye spectrum with the same mean frequency, and can lie far from the usual one, which rests on the sound waves.", "A negative frequency is an imaginary one.", "Wavevectors q are in the reciprocal axes of the conventional cell.", "The values leave out spin–orbit coupling.", "The remaining notes are on the crystal's structure and ground state.", "The ground state's two gaps alone don't show whether spin–orbit coupling has inverted the bands.", "r²SCAN puts Cu's and Ag's filled d levels too high, so such a compound's gap is typically 0.8 to 1.5 eV too narrow, and can close."], "caution": "Some of these results are doubtful; see the notes after them.", "structure": {"cell": {"a": 6.76, "b": 7.192, "c": 6.22}, "sites": [["Ag", "2a", 0, 0, 0], ["Sc", "2d", 0, 0, 0.5], ["Te", "4l", 0, 0.5, 0.2509], ["O", "4i", 0, 0.3272, 0], ["O", "4j", 0, 0.3132, 0.5], ["O", "8o", 0.2244, 0, 0.2712]], "relaxed_in": "r²SCAN", "starting_structure": "a calculated one from the Alexandria database"}, "values": {"has_imaginary_modes": false, "highest_frequency_cm-1": 780, "optical_frequencies_at_gamma_cm-1": [85, 93, 112, 115, 126, 175, 190, 210, 224, 252, 262, 278, 280, 289, 312, 325, 338, 388, 400, 405, 406, 463, 469, 472, 475, 536, 547, 550, 626, 675, 678, 688, 722], "frequencies_at_zone_boundary_cm-1": {"q = (1, 0, 1/2)": [38, 64, 99, 119, 128, 137, 152, 164, 165, 192, 205, 220, 231, 236, 266, 290, 295, 305, 361, 364, 388, 402, 404, 418, 441, 442, 450, 512, 521, 552, 553, 620, 668, 689, 696, 757], "q = (1, 0, 0)": [48, 53, 61, 71, 102, 116, 142, 146, 163, 168, 221, 224, 239, 253, 266, 279, 308, 315, 327, 341, 357, 364, 424, 442, 443, 471, 477, 481, 511, 564, 569, 623, 680, 681, 684, 753], "q = (0, 0, 1/2)": [49, 63, 66, 97, 128, 145, 160, 162, 172, 173, 187, 219, 221, 252, 260, 263, 299, 321, 368, 383, 396, 398, 427, 429, 442, 443, 496, 502, 521, 543, 583, 625, 669, 696, 697, 743], "q = (1/2, 1/2, 1/2)": [76, 80, 96, 102, 107, 116, 138, 171, 176, 204, 213, 231, 246, 260, 266, 285, 287, 306, 342, 364, 378, 401, 408, 432, 438, 440, 466, 496, 530, 535, 537, 632, 668, 686, 697, 780], "q = (1/2, 1/2, 0)": [83, 85, 90, 97, 99, 103, 118, 143, 159, 176, 183, 234, 268, 283, 284, 287, 288, 296, 348, 360, 379, 390, 394, 417, 462, 466, 469, 506, 513, 522, 551, 634, 665, 678, 703, 773]}, "dispersion_cm-1": {"(ζ, 0, 0)": {"ζ = 0": [0, 0, 0, 85, 93, 112, 115, 126, 175, 190, 210, 224, 252, 262, 278, 280, 289, 312, 325, 338, 388, 400, 405, 406, 463, 469, 472, 475, 536, 547, 550, 626, 675, 678, 688, 722], "ζ = 1/2*": [55, 81, 91, 95, 102, 105, 140, 148, 168, 168, 193, 238, 266, 284, 285, 289, 296, 297, 343, 361, 382, 382, 384, 413, 463, 466, 477, 486, 506, 551, 561, 622, 665, 677, 703, 768], "ζ = 1": [48, 53, 61, 71, 102, 116, 142, 146, 163, 168, 221, 224, 239, 253, 266, 279, 308, 315, 327, 341, 357, 364, 424, 442, 443, 471, 477, 481, 511, 564, 569, 623, 680, 681, 684, 753]}, "(0, ζ, 0)": {"ζ = 0": [0, 0, 0, 85, 93, 112, 115, 126, 175, 190, 210, 224, 252, 262, 278, 280, 289, 312, 325, 338, 388, 400, 405, 406, 463, 469, 472, 475, 536, 547, 550, 626, 675, 678, 688, 722], "ζ = 1/2*": [-30, 31, 87, 89, 109, 110, 116, 117, 164, 172, 213, 236, 241, 261, 270, 283, 286, 313, 333, 340, 366, 369, 419, 442, 449, 464, 475, 499, 526, 531, 546, 637, 678, 679, 686, 744], "ζ = 1": [48, 53, 61, 71, 102, 116, 142, 146, 163, 168, 221, 224, 239, 253, 266, 279, 308, 315, 327, 341, 357, 364, 424, 442, 443, 471, 477, 481, 511, 564, 569, 623, 680, 681, 684, 753]}, "(0, 0, ζ)": {"ζ = 0": [0, 0, 0, 85, 93, 112, 115, 126, 175, 190, 210, 224, 252, 262, 278, 280, 289, 312, 325, 338, 388, 400, 405, 406, 463, 469, 472, 475, 536, 547, 550, 626, 675, 678, 688, 722], "ζ = 1/4*": [23, 50, 83, 92, 94, 116, 139, 147, 174, 188, 201, 219, 221, 265, 268, 287, 295, 309, 351, 357, 398, 402, 405, 429, 450, 458, 475, 487, 530, 547, 565, 626, 672, 686, 694, 734], "ζ = 1/2": [49, 63, 66, 97, 128, 145, 160, 162, 172, 173, 187, 219, 221, 252, 260, 263, 299, 321, 368, 383, 396, 398, 427, 429, 442, 443, 496, 502, 521, 543, 583, 625, 669, 696, 697, 743]}}, "density_of_states": {"bin_width_cm-1": 40, "percent_of_modes": [0, 4, 10, 7, 8, 4, 7, 9, 4, 7, 6, 8, 5, 6, 1, 3, 4, 5, 1, 2]}, "mean_frequency_cm-1": 347, "mean_frequency_by_element_cm-1": {"Ag": 111, "Sc": 244, "Te": 233, "O": 418}, "debye_temperature_of_the_mean_frequency_K": 666, "widest_gap_cm-1": 35, "branch_groups": [{"branches": 31, "range_cm-1": [0, 583], "kinetic_energy_percent": {"O": 62, "Te": 18}}, {"branches": 1, "range_cm-1": [618, 637], "kinetic_energy_percent": {"O": 99}}, {"branches": 3, "range_cm-1": [665, 703], "kinetic_energy_percent": {"O": 93}}, {"branches": 1, "range_cm-1": [722, 780], "kinetic_energy_percent": {"O": 93}}], "zero_point_energy_meV_per_atom": 64.6, "vibrational_free_energy_meV_per_atom": {"50 K": 64, "100 K": 63, "200 K": 53, "298 K": 35, "600 K": -54, "1000 K": -228}, "vibrational_entropy_J_per_K_mol_atoms": {"50 K": 1.6, "100 K": 5.4, "200 K": 13.5, "298 K": 20.4, "600 K": 35.5, "1000 K": 47.7}, "isochoric_heat_capacity_J_per_K_mol_atoms": {"50 K": 3.3, "100 K": 8.1, "200 K": 15.4, "298 K": 19.3, "600 K": 23.2, "1000 K": 24.3}, "isochoric_specific_heat_at_298_K_J_per_g_K": 0.432, "mean_on_site_force_constant_N_per_m": {"Ag": 103, "Sc": 185, "Te": 603, "O": 196}, "rms_displacement_along_one_axis_at_298_K_Å": null, "rms_displacement_along_one_axis_at_0_K_Å": null, "rms_displacement_by_axis_at_298_K_Å": null}, "ground_state": {"method": "r²SCAN", "program": "dft", "energy_above_hull_meV_per_atom": 97, "magnetic_order": "none"}, "notes_on_the_results": {"notes": ["No mode is imaginary at the wavevectors that were calculated. Between them the interpolation dips to 37i cm⁻¹ in a few modes, which is probably its own error. Calculated directly at q = (0, 2/5, 0), where it gave 37i, the lowest mode is 30 cm⁻¹.", "The zone's boundary is listed only where a wave doubles the cell. The softest mode there has 45% of its kinetic energy on Ag, 38% on Te and 17% on O, and moves the atoms mostly along b. Ag moves furthest.", "The displacements are unsettled and may be far off, and the sums at 50 to 200 K are less sure than the rest, since they rest on the longest waves, which the interpolation makes too soft.", "It's calculated as a metal, without LO–TO splitting, so if the real crystal has a gap, the top of each band of modes may be too low.", "The dispersion's lines are in the reciprocal axes of the conventional cell, and run from Γ up to the wave that doubles the primitive cell. A point with * is interpolated, which is least sure for the lowest branches, and can make a real mode imaginary. On a superlattice under 10 Å across, a low mode with * can be off by half or more, as one was in our test of HfVGe. Here the interpolation may well make the lowest modes too soft."]}, "run_times": {"this_property": ["r²SCAN single point (12 atoms, 480 k-points): 71 s on 4 vCPUs (Intel Xeon).", "r²SCAN single point, 63 runs: from 17 s (12 atoms, 480 k-points) to 3.9 min (60 atoms, 96 k-points) on 16 vCPUs, summing to 71 min.", "phonopy, phonon spectrum and thermal properties from given force constants (12 atoms): 1 s on 4 vCPUs (AMD EPYC).", "phonopy, phonon density of states from given force constants (12 atoms): 2 s on 4 vCPUs (AMD EPYC).", "phonopy, phonon dispersion from given force constants (12 atoms): 1 s on 4 vCPUs (AMD EPYC).", "Together these used 19 vCPU-hours."]}}